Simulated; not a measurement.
{"formula": "MoRh3", "space_group": "P6_3/mmc", "property": "surface energy and work function", "of": {"face": "(1 0 -1 0)", "termination": "2 Rh, with MoRh at 0.79 Å beneath it as cut"}, "method": {"name": "r²SCAN on a slab", "program": "dft", "known_error": "In our r²SCAN tests, work functions were 0.2 eV too low on average and up to 0.7 (37 faces of 16 crystals), and five elements' mean surface energies within 21% of measurement; compounds' are untested."}, "notes": ["The surface stress is rough: in our test on one face of a metal, it went from 0.8 to 1.9 N/m with the mesh and the thickness.", "The cut breaks 33.8 Rh–Rh (2.68 to 2.73 Å) and 16.9 Mo–Rh (2.73 Å) bonds per nm², for the two new faces together.", "The slab is bare and stoichiometric. A learned potential (PET-OMat) chose its cut and starting positions, from which r²SCAN relaxed it. A reconstruction may have been missed, and no other thickness was tried."], "structure": {"cell": {"a": 5.459, "c": 4.339}, "sites": [["Mo", "2c", "1/3", "2/3", 0.25], ["Rh", "6h", 0.8333, 0.6666, 0.25]], "relaxed_in": "r²SCAN", "starting_structure": "a measured one from the Crystallography Open Database", "slab": {"atoms": 24, "thickness_A": 14.2, "surface_cell": {"a": 4.34, "b": 5.46, "gamma": 90.0}}}, "values": {"surface_energy_J_per_m2": 2.6, "work_function_eV": 4.83, "tensile_surface_stress_averaged_over_directions_N_per_m": 2.5, "outer_atoms_move_out_from_slab_middle_A": {"Rh": -0.08}}, "ground_state": {"method": "r²SCAN", "program": "dft", "energy_above_hull_meV_per_atom": 0, "magnetic_order": "none"}, "run_times": {"this_property": ["The learned potential PET-OMat, first guess at the structure, which DFT may not use (8 atoms): 6 s on 4 vCPUs (AMD EPYC).", "The learned potential PET-OMat, screening and relaxations of candidate slabs, 3 runs (at most 112 atoms): from 35 s (1 face) to 1.9 min (12 faces) on 16 vCPUs, summing to 3.4 min.", "r²SCAN relaxation in a fixed cell, 4 runs (cell with vacuum): from 37 s (24 atoms, 49 k-points, 4 steps) to 3.4 min (32 atoms, 49 k-points, 6 steps) on 16 vCPUs (AMD EPYC), summing to 6.8 min.", "r²SCAN single point, 4 runs (cell with vacuum): from 12 s (24 atoms, 100 k-points) to 60 s (32 atoms, 100 k-points) on 16 vCPUs (AMD EPYC), summing to 2.5 min.", "r²SCAN single point, 3 runs (8 atoms): from 19 s (1,500 k-points) to 80 s (1,820 k-points) on 4 vCPUs (AMD EPYC), summing to 2.8 min.", "Together these used 3.5 vCPU-hours.", "These runs were for 4 cuts of its faces together."]}}